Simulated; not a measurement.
{"formula": "CaY3In2", "space_group": "Pmma", "property": "orbital make-up of the electronic states", "method": {"name": "r²SCAN, with Löwdin's projections of the states", "program": "our DFT code", "known_error": "In our tests on 61 crystals, our DFT code and VASP agreed within 0.05 eV on a centre and 1 point on a share nine times in ten, but another choice of orbitals often changes a share by 10 to 60% of itself, and typically moves a centre by 0.1 eV, or by 0.3 for an early metal's d and 0.7 for a metal's p."}, "notes": ["Our DFT code projects the states on free atoms' orbitals, made orthogonal by Löwdin's method, and our own script averages over energy, so counts and shares are approximate.", "A shell's centre is the mean energy of the middle 80% of its filled states, over all its element's atoms, and its marks are the means around their 10% and 90% points. Its count includes its share of the bonds, so a formally empty shell has one too.", "Energies are from the Fermi level, and states are counted down to −17 eV. A shell may have gaps between its marks, so its centre is a mean and needn't be a level. Weight in a distant band can pull a mark far out, and the centre too.", "Densities of states are of both spins, and are converged to about 5%, except beside narrow peaks and in dips. Those at the Fermi level are averaged over about 0.1 eV, so beside a steep edge they take in its tail.", "The rest of the states lies in shells that aren't named, such as most elements' outer s, or in no orbital, as between the atoms. Most metals' empty p shells aren't projected on, so their neighbours' counts and shares take in part of that weight.", "The empty d shell of Ca is projected on for the shares, and not for the counts.", "The d shells of Ca and Y are wide enough to take in part of the neighbours' states, so their weight in the filled states and at the Fermi level can be too high.", "These states are calculated without spin–orbit coupling, which would split In 5p.", "The remaining notes are on the crystal's structure and ground state.", "r²SCAN can give a metal moments that are too large, or that the real one lacks, and can choose the wrong order."], "structure": {"cell": {"a": 6.824, "b": 5.386, "c": 9.388}, "sites": [["Ca", "2a", 0, 0, 0], ["Y", "2d", 0, 0.5, 0.5], ["Y", "2e", 0.25, 0, 0.3315], ["Y", "2f", 0.25, 0.5, 0.8324], ["In", "2e", 0.25, 0, 0.663], ["In", "2f", 0.25, 0.5, 0.1681]], "relaxed_in": "r²SCAN", "starting_structure": "a calculated one from the Alexandria database"}, "values": {"filled_shells": {"Y 4d": {"electrons_per_atom": 2.0, "centre_eV": -1.44, "lower_mark_eV": -4.5, "upper_mark_eV": -0.3}, "In 5s": {"electrons_per_atom": 1.2, "centre_eV": -5.64, "lower_mark_eV": -6.4, "upper_mark_eV": -4.1}, "In 5p": {"electrons_per_atom": 2.8, "centre_eV": -1.58, "lower_mark_eV": -3.0, "upper_mark_eV": -0.7}}, "states_at_the_fermi_level_per_eV_per_atom": 0.45, "mean_states_per_eV_per_atom_in_ranges_from_the_fermi_level": {"−1.5 to 0 eV": 0.84, "−0.3 to 0 eV": 0.5, "0 to 0.3 eV": 0.54, "0 to 1.5 eV": 0.86}, "shares_at_the_fermi_level_percent": {"Y 4d": 79, "In 5p": 10, "Ca 3d": 5, "the rest": 6}, "states_at_the_fermi_level_per_eV_per_atom_of_its_element": {"Ca 3d": 0.12, "Y 4d": 0.71, "In 5s": 0.005, "In 5p": 0.14}}, "ground_state": {"method": "r²SCAN", "program": "our DFT code", "energy_above_hull_meV_per_atom": 0, "magnetic_order": "antiferromagnetic"}, "notes_on_the_results": {"notes": ["Within 1.5 eV of the Fermi level the density of states, per eV and atom and averaged over about 0.1 eV, is highest (1.52) at −0.85 eV. It stays above half of that from −1.58 to −0.63 eV, which reaches beyond those 1.5 eV. Within 1.5 eV of the Fermi level it is lowest (0.36) at −0.40 eV."]}, "run_times": {"this_property": ["Our DFT code, r²SCAN single point with density of states, 2 runs (24 atoms, 105 k-points, 480-point k-mesh for the density of states, spin-polarised): 5.5 to 6.5 min each on 16 vCPUs (AMD EPYC).", "Of these, the runs added for the analysis of the shells (methods run: r²SCAN) used 1.7 vCPU-hours.", "Of these, the runs added for the analysis of the Fermi level (methods run: r²SCAN) used 87 vCPU-minutes.", "A calculation may also rest on runs that weren't added for it."]}}